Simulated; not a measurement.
{"material": "amorphous Si₀.₆Al₀.₄O₁.₈ on InAs", "family": "amorphous insulators on silicon, germanium and other cubic channels", "design": {"channel": "InAs", "host": "Si", "guest": "Al", "share": 0.4, "nitrogen": 0}, "what": "one cell of amorphous Si₀.₆Al₀.₄O₁.₈", "formula": "Al16O72Si24", "method": "Quenched from the melt with the learned potential PET-MAD, which also gave the vibrations, and relaxed with its cell in r²SCAN (our DFT code). The gap with vibrations is from one snapshot, so its difference from the gap at rest is noisy. A gap is at Γ. It passes over one filled level for every 20 anions, and up to as many empty ones that are spread over fewer than ten atoms. The optical permittivity is from r²SCAN in VASP.", "check_against_measurements": {"summary": "This method failed its check, against internal photoemission from one group on 12 channels and photoemission from seven groups on silicon. Between channels, a change in the insulator's conduction edge over the channel's valence edge was 0.68 eV off (root mean square), where 0.5 was allowed and predicting no change gives 0.70. A change of insulator was 0.69 eV off for electrons, against 0.64, and 0.87 for holes, against 0.92. Without silica, both were about twice as far off as predicting no change. Against internal photoemission, the conduction edges of insulators other than silica lay 0.5 eV too low on silicon, on average, and 0.5 eV too high on germanium. Barriers for holes were 0.7 eV too high on average, and Al₂O₃'s and HfO₂'s on silicon 0.9 to 2.3 eV too high. Nine of the alloy channels weren't compared, SiGe among them. The channel's gap, which the barrier for electrons subtracts, is unchecked, as are the density, the permittivity and the bonds.", "properties": {}}, "caveats": ["By our own rule, a cell is partly crystallised if its cations' strongest Bragg peak is over half a perfect crystal's. Glassy ones have 0.15 to 0.4 of it, and some lie between.", "The hybrid's gaps of these glasses can miss those of real films by about 2 eV either way. Silica's is 9.9 eV against a measured 8.9 (Afanas'ev and Stesmans, 2000)."], "quench_ps": 13.8, "partly_crystallised": false, "density_g_cm3": 2.303, "optical_permittivity_zz": 2.223, "gap_ev": {"r2scan": 5.161, "hse06": 6.269, "dielectric_dependent_pbe0": 9.076, "dielectric_dependent_pbe0_with_vibrations": 8.695}, "cations": {"Al": {"anions_around": 4.312, "median_bond_angstrom": 1.779}, "Si": {"anions_around": 4.0, "median_bond_angstrom": 1.62}}, "largest_force_left_ev_angstrom": 0.055, "structure_from_learned_potential": {"lattice_angstrom": [[11.763, 0.0, 0.0], [0.0, 11.763, 0.0], [0.0, 0.0, 11.763]], "sites_fractional": [["Si", 0.7951, 0.7563, 0.2103], ["Al", 0.8097, 0.4915, 0.139], ["O", 0.8175, 0.8247, 0.0894], ["Si", 0.6033, 0.9431, 0.7117], ["O", 0.068, 0.4116, 0.3944], ["O", 0.6942, 0.6782, 0.6373], ["Si", 0.1356, 0.3408, 0.4969], ["Si", 0.6585, 0.9832, 0.479], ["Si", 0.1717, 0.2028, 0.9015], ["O", 0.3564, 0.4825, 0.7137], ["Si", 0.0832, 0.5689, 0.1263], ["O", 0.8206, 0.1697, 0.2721], ["O", 0.3713, 0.8994, 0.9223], ["O", 0.7654, 0.2821, 0.6458], ["O", 0.4458, 0.2627, 0.0354], ["O", 0.0764, 0.6996, 0.1664], ["O", 0.6309, 0.2871, 0.2295], ["O", 0.1686, 0.0717, 0.5357], ["O", 0.4646, 0.7563, 0.3311], ["Si", 0.4002, 0.679, 0.4297], ["O", 0.7626, 0.7765, 0.8585], ["O", 0.1348, 0.9207, 0.9258], ["O", 0.554, 0.2771, 0.6823], ["Si", 0.2591, 0.7696, 0.6245], ["O", 0.9955, 0.0629, 0.3496], ["Si", 0.5918, 0.591, 0.6071], ["O", 0.1074, 0.8623, 0.3306], ["O", 0.7344, 0.4333, 0.0282], ["O", 0.0401, 0.0294, 0.7227], ["O", 0.1216, 0.5501, 0.9974], ["O", 0.7252, 0.9805, 0.7555], ["Si", 0.5527, 0.8532, 0.2924], ["Si", 0.7593, 0.2093, 0.5313], ["Al", 0.8313, 0.8927, 0.8035], ["O", 0.3228, 0.4798, 0.9406], ["O", 0.4211, 0.1639, 0.2515], ["Si", 0.4662, 0.1723, 0.697], ["Si", 0.6601, 0.3626, 0.6837], ["O", 0.7629, 0.6359, 0.1455], ["Al", 0.2934, 0.142, 0.4759], ["Al", 0.8345, 0.9761, 0.058], ["Si", 0.9487, 0.1359, 0.2317], ["O", 0.6978, 0.4169, 0.805], ["O", 0.0759, 0.6467, 0.3834], ["O", 0.9613, 0.4992, 0.1406], ["O", 0.6956, 0.0188, 0.0824], ["Al", 0.4224, 0.4141, 0.0326], ["O", 0.741, 0.298, 0.4294], ["O", 0.1484, 0.8505, 0.6184], ["Si", 0.4174, 0.1556, 0.9535], ["Al", 0.0106, 0.3912, 0.2522], ["O", 0.5007, 0.9326, 0.187], ["O", 0.385, 0.1627, 0.589], ["O", 0.5403, 0.5968, 0.7387], ["Al", 0.2564, 0.9574, 0.9951], ["Al", 0.0318, 0.0113, 0.885], ["O", 0.5665, 0.9557, 0.3828], ["Al", 0.113, 0.1495, 0.6543], ["Si", 0.2295, 0.5119, 0.6784], ["O", 0.1885, 0.4568, 0.5572], ["Al", 0.4864, 0.2813, 0.1972], ["O", 0.5509, 0.8298, 0.7834], ["O", 0.0615, 0.2701, 0.5847], ["O", 0.1476, 0.4886, 0.2204], ["O", 0.2357, 0.2719, 0.4356], ["O", 0.0222, 0.2487, 0.2156], ["O", 0.5958, 0.8304, 0.019], ["O", 0.0537, 0.1467, 0.934], ["O", 0.5234, 0.4608, 0.9292], ["O", 0.2785, 0.123, 0.9633], ["Si", 0.4115, 0.8073, 0.834], ["Al", 0.6532, 0.6992, 0.7812], ["O", 0.314, 0.5852, 0.3818], ["O", 0.6782, 0.801, 0.2673], ["O", 0.5161, 0.0455, 0.7192], ["O", 0.4214, 0.2002, 0.8253], ["O", 0.6705, 0.6158, 0.9198], ["Si", 0.03, 0.9093, 0.6479], ["O", 0.4978, 0.0539, 0.9977], ["Al", 0.1384, 0.9827, 0.4098], ["Al", 0.1741, 0.5378, 0.3688], ["O", 0.6579, 0.1145, 0.5208], ["Al", 0.3561, 0.0355, 0.2363], ["O", 0.9355, 0.8411, 0.7136], ["Al", 0.4267, 0.5452, 0.8299], ["O", 0.4045, 0.6821, 0.8826], ["O", 0.6201, 0.9014, 0.5813], ["O", 0.3444, 0.823, 0.7152], ["O", 0.5024, 0.6262, 0.5086], ["Si", 0.0452, 0.747, 0.2971], ["O", 0.8916, 0.9685, 0.9181], ["O", 0.8769, 0.1371, 0.5247], ["Si", 0.7485, 0.2864, 0.2927], ["O", 0.325, 0.7699, 0.5037], ["O", 0.8323, 0.3933, 0.2536], ["O", 0.4395, 0.4203, 0.1753], ["O", 0.9393, 0.0433, 0.1346], ["Si", 0.9035, 0.0257, 0.4515], ["O", 0.9036, 0.7611, 0.2916], ["O", 0.1927, 0.2004, 0.7672], ["Al", 0.7146, 0.7425, 0.9982], ["O", 0.2725, 0.9742, 0.1376], ["O", 0.1723, 0.3287, 0.9584], ["Si", 0.6613, 0.4766, 0.9229], ["O", 0.7864, 0.9599, 0.4262], ["O", 0.9911, 0.9418, 0.5167], ["O", 0.6352, 0.4611, 0.5905], ["Si", 0.5743, 0.9586, 0.0643], ["O", 0.2805, 0.0307, 0.3686], ["O", 0.1494, 0.4773, 0.7875], ["Si", 0.1876, 0.459, 0.9178], ["O", 0.2127, 0.6466, 0.6585]]}, "structure_after_r2scan": {"lattice_angstrom": [[11.808, 0.012, -0.254], [0.012, 11.714, -0.026], [-0.254, -0.026, 11.772]], "sites_fractional": [["Si", 0.7947, 0.7535, 0.2127], ["Al", 0.8099, 0.489, 0.1364], ["O", 0.8216, 0.8228, 0.0948], ["Si", 0.6121, 0.9403, 0.7048], ["O", 0.0542, 0.4111, 0.4007], ["O", 0.6947, 0.6787, 0.6398], ["Si", 0.1211, 0.3474, 0.5081], ["Si", 0.6487, 0.9846, 0.4698], ["Si", 0.1766, 0.2036, 0.9018], ["O", 0.3508, 0.4803, 0.713], ["Si", 0.0829, 0.5638, 0.1338], ["O", 0.8158, 0.1691, 0.268], ["O", 0.3806, 0.9001, 0.9229], ["O", 0.7583, 0.2765, 0.6466], ["O", 0.4495, 0.2656, 0.0349], ["O", 0.0735, 0.6946, 0.1754], ["O", 0.6264, 0.2878, 0.233], ["O", 0.1545, 0.0776, 0.5418], ["O", 0.4609, 0.7546, 0.3244], ["Si", 0.3998, 0.6817, 0.4254], ["O", 0.7751, 0.7641, 0.8606], ["O", 0.1441, 0.921, 0.9226], ["O", 0.5459, 0.2823, 0.6773], ["Si", 0.2662, 0.7789, 0.6195], ["O", 0.9846, 0.0597, 0.3565], ["Si", 0.5932, 0.5911, 0.6045], ["O", 0.1027, 0.8632, 0.3357], ["O", 0.7328, 0.4266, 0.0269], ["O", 0.037, 0.0284, 0.725], ["O", 0.126, 0.5469, 0.0077], ["O", 0.7425, 0.9582, 0.7374], ["Si", 0.5512, 0.8467, 0.2806], ["Si", 0.7564, 0.2083, 0.5291], ["Al", 0.8457, 0.8756, 0.803], ["O", 0.3256, 0.4891, 0.9393], ["O", 0.4072, 0.1768, 0.2523], ["Si", 0.471, 0.1697, 0.6989], ["Si", 0.6565, 0.3613, 0.6801], ["O", 0.7645, 0.6344, 0.1395], ["Al", 0.2787, 0.1459, 0.4895], ["Al", 0.8406, 0.9713, 0.0553], ["Si", 0.9437, 0.1341, 0.2359], ["O", 0.6965, 0.4135, 0.8031], ["O", 0.0777, 0.6473, 0.3942], ["O", 0.9602, 0.4947, 0.138], ["O", 0.7039, 0.0161, 0.0744], ["Al", 0.4266, 0.4183, 0.0287], ["O", 0.7494, 0.3002, 0.4288], ["O", 0.1541, 0.859, 0.6099], ["Si", 0.4241, 0.1565, 0.9526], ["Al", 0.0056, 0.3893, 0.2564], ["O", 0.5131, 0.9158, 0.1668], ["O", 0.3851, 0.1461, 0.5935], ["O", 0.5414, 0.5938, 0.7335], ["Al", 0.267, 0.9577, 0.9935], ["Al", 0.0366, 0.0099, 0.8872], ["O", 0.561, 0.9552, 0.3672], ["Al", 0.1004, 0.1531, 0.6591], ["Si", 0.2257, 0.522, 0.6811], ["O", 0.1742, 0.4704, 0.5592], ["Al", 0.4823, 0.287, 0.1972], ["O", 0.5574, 0.8307, 0.7784], ["O", 0.0489, 0.2783, 0.595], ["O", 0.1422, 0.4831, 0.2331], ["O", 0.2268, 0.2806, 0.4584], ["O", 0.0202, 0.2451, 0.2246], ["O", 0.6076, 0.8282, 0.0006], ["O", 0.0608, 0.1467, 0.9355], ["O", 0.5233, 0.4579, 0.9233], ["O", 0.286, 0.1238, 0.9621], ["Si", 0.4201, 0.8127, 0.83], ["Al", 0.6555, 0.6973, 0.7821], ["O", 0.3112, 0.585, 0.385], ["O", 0.6776, 0.7901, 0.2685], ["O", 0.5417, 0.0536, 0.7273], ["O", 0.4245, 0.1985, 0.8238], ["O", 0.6704, 0.6117, 0.9179], ["Si", 0.0347, 0.9064, 0.6506], ["O", 0.5069, 0.0561, 0.9945], ["Al", 0.1237, 0.9848, 0.4173], ["Al", 0.1716, 0.5354, 0.3831], ["O", 0.652, 0.1178, 0.5087], ["Al", 0.3267, 0.0589, 0.2433], ["O", 0.9552, 0.8283, 0.721], ["Al", 0.4291, 0.5462, 0.8245], ["O", 0.4107, 0.6852, 0.8721], ["O", 0.6047, 0.9069, 0.5711], ["O", 0.3509, 0.8381, 0.7111], ["O", 0.5043, 0.6287, 0.5043], ["Si", 0.0439, 0.7443, 0.3046], ["O", 0.9, 0.9605, 0.9185], ["O", 0.872, 0.1326, 0.5306], ["Si", 0.748, 0.2875, 0.2921], ["O", 0.3288, 0.7745, 0.5003], ["O", 0.8317, 0.393, 0.2524], ["O", 0.4403, 0.4273, 0.1717], ["O", 0.942, 0.0419, 0.1374], ["Si", 0.8945, 0.0213, 0.4556], ["O", 0.9028, 0.7553, 0.2983], ["O", 0.1909, 0.201, 0.7677], ["Al", 0.7236, 0.7355, 0.9982], ["O", 0.2778, 0.9756, 0.1375], ["O", 0.1807, 0.3319, 0.9548], ["Si", 0.6606, 0.4727, 0.9196], ["O", 0.7772, 0.9573, 0.4257], ["O", 0.9829, 0.9367, 0.5213], ["O", 0.6364, 0.4608, 0.5864], ["Si", 0.5831, 0.9532, 0.0548], ["O", 0.2574, 0.0464, 0.3716], ["O", 0.1482, 0.4918, 0.79], ["Si", 0.1908, 0.465, 0.9197], ["O", 0.2217, 0.6577, 0.6608]]}, "run_times": ["r²SCAN and HSE06 on the channel's crystal in our DFT code (8 atoms): 52 s on 16 vCPUs (AMD EPYC).", "melt, quench and vibrations of the glass with PET-MAD, 6 runs (112 atoms): 2,626 to 3,510 s each on 4 vCPUs (AMD EPYC).", "r²SCAN relaxation of the glass in our DFT code, 6 runs (112 atoms): 91 to 248 s each on 16 vCPUs (AMD EPYC, Intel Xeon).", "levels of the glass in our DFT code, once with HSE06 and twice with dielectric-dependent PBE0, 6 runs (112 atoms): 170 to 353 s each on 16 vCPUs (AMD EPYC, Intel Xeon).", "melt and quench of the insulator on the channel with PET-MAD, 10 runs (282 atoms): 1,444 to 2,206 s each on 16 vCPUs (AMD EPYC).", "r²SCAN relaxation of the stack in our DFT code, 10 runs (282 atoms): 277 to 1,041 s each on 16 vCPUs (AMD EPYC, Intel Xeon)."]}